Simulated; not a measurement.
{"molecule": "Nb(SiH3)F4", "what": "How tetrafluoro(silyl)niobium ionises, takes up an electron and breaks into ions, in the gas", "formula": "H3F4NbSi", "ligands": {"SiH3": "silyl"}, "about": "Each species is calculated as one molecule in vacuum, in its lowest form found. Molecules are chosen to fill series, and some have never been made.", "series": ["The ions of NbF4X, in the gas", "Ions by the loss of X from NbF4X, in the gas", "Ions by the loss of F from NbF4X, in the gas"], "method": {"program": "PySCF 2.15.1, with density fitting. Our own code converges most of its orbitals, by direct minimisation, moves the atoms, and does some of its sums in a faster order.", "structures": "Relaxed in ωB97X-D3(BJ) and def2-TZVP (def2-SVP on C and H past 12 atoms), with core potentials beyond Kr, and with diffuse s and p functions for an anion. Differences of its forces gave the harmonic vibrations. Hirshfeld's charges and spins rest on spherical, spin-restricted Hartree–Fock atoms in their ground configurations, with fractional fillings.", "search": "A neutral's shapes, conformers and spins were searched with the learned potential OrbMol-v2, and then with DFT. Each ion was relaxed in its likely spins, first in def2-SVP, from the neutral's structure, from forms that the potential proposed and, with up to 8 atoms, from stretched and bent ones. It's the lowest form that any start reached, even if its bonds changed. Other isomers weren't searched for, and may lie lower.", "energies": "Differences of single points on those structures, with all electrons and scalar relativity (X2C), in x2c-TZVPPall with diffuse s, p and d functions (on H, x2c-TZVPall with a diffuse s). Each electronic state is the lowest found in ωB97X-D3(BJ), and the other methods start from it. Open shells are unrestricted, and so is a singlet where that was found to lower it. The main method is ωB97M-V, whose VV10 term is added after convergence, and B2GP-PLYP is a double hybrid. Each species has the spin that is lowest in ωB97M-V, unless all three other functionals put another lower. PBE0, and r²SCAN more so, tend to spread a hole or an extra electron too widely, which makes such ions too stable. An anion counts only if it holds its electron, in ωB97M-V and at its own structure, since the energy of one that doesn't depends on the basis.", "CCSD(T)": "On BHandHLYP's determinant of the same state, in x2c-QZVPPall with diffuse s to f functions (on H, x2c-TZVPPall with diffuse s and p). The empty orbitals are cut to the natural ones with fillings over about 10⁻⁴, and MP2 adds the rest. The valence is correlated, with the outer core of groups 1 to 12 and the filled d shell of groups 13 and 14. It isn't extrapolated to a complete basis.", "shared_terms": "Every method's value includes the same spin–orbit shift, from two-component X2C with Boettger's screening, in a split-valence basis, with 30% exact and 70% non-collinear Slater exchange, whose spin part is scaled where a transition metal's spin would otherwise change. In tests that scaling itself lowered a state by up to 0.14 eV (2% of an ionisation energy), and which states had it isn't recorded. The shift can also miss much of a degenerate level's lowering, which matters most in small radicals of heavy metals. Adiabatic values and thresholds are for 0 K, with the same unscaled zero-point energies. Vertical ones have none. An affinity is positive where the anion lies below the neutral.", "neutrals_whose_search_was_refined_in_PBE0-D3(BJ)_in_dft": ["Nb(SiH3)F4", "NbF4", "SiH3"]}, "checks_against_measurements": ["On 24 measured vertical ionisation energies of transition metals' compounds (d⁰ and d¹⁰ halides and oxides, metallocenes and two carbonyls), ωB97M-V is off by a mean of 0.22 eV (2.3%), which passes the limit of 5% that was set beforehand, as do its trends. It had no case like this one, so this counts as unchecked.", "On 23 measured adiabatic ionisation energies of transition metals' compounds (small oxides, carbonyls, Cp compounds and three monofluorides), ωB97M-V is off by a mean of 0.22 eV (2.9%), which passes the limit of 5% that was set beforehand, as do its trends. It had no case like this one, so this counts as unchecked.", "On 36 measured adiabatic electron affinities of transition metals' compounds (mostly oxides and carbonyls, with only two halides), ωB97M-V is off by a mean of 0.20 eV (9.8%), which passes the limit of 12% that was set beforehand, as do its trends. It had no case like this one, so this counts as unchecked.", "On 14 measured vertical detachment energies (two thirds of them of metal halides' closed-shell anions), ωB97M-V is off by a mean of 0.13 eV (2.7%), but that is too few to judge. It gave no value for 1 more. Its mean signed error is -2.0%, and its largest is 0.22 eV. Its differences between related molecules are 17% off, and 5 of the 5 that are clearly not zero have the right sign. The other methods' mean errors are PBE0-D3(BJ) 11.1% on 14, r²SCAN-D4 15.0% on 14, B2GP-PLYP-D3(BJ) 5.4% on 14, CCSD(T) 1.2% on 14.", "On 16 measured thresholds of dissociative ionisation (of halomethanes, three hydrides and three carbonyls), ωB97M-V is off by a mean of 0.25 eV (2.1%), which passes the limit of 3% that was set beforehand, as do its trends. It had no case like this one, so this counts as unchecked.", "Vertical affinities and the other thresholds have no check of their own."], "check_of_the_search": "120 of these molecules, of up to 25 atoms, were drawn at random and calculated again from other starts, with twice the search. Of 63 main-group ones, 59 kept their ionisation energies and adiabatic affinity within 0.05 eV (about 0.5% of an ionisation energy), and in 1 a value changed by over 0.2 eV or only one search found the ion. Of 57 with a transition metal, 54 kept their ionisation energies and adiabatic affinity within 0.05 eV (about 0.5% of an ionisation energy), and in none a value changed by over 0.2 eV or only one search found the ion.", "check_in_a_second_code": "Psi4 1.11 repeated ωB97M-V's single points for 56 small molecules drawn at random, from its own first guess and with no search for the electronic state. Of 99 adiabatic ionisation energies and affinities, 88 agree within 0.02 eV (about 0.2% of an ionisation energy, or 1% of an affinity), and 9 differ by over 0.1 eV. In 8 of those Psi4's total energies are the higher, as they would be if it stopped in a higher state. The median difference is 0.3 meV. ", "doubts": ["Some of these results are doubtful; see the notes after them."], "ionisation": {"vertical_ionisation_energy": {"eV": {"ωB97M-V": 10.38, "PBE0-D3(BJ)": 10.22, "r²SCAN-D4": 10.03, "B2GP-PLYP-D3(BJ)": 10.29, "CCSD(T)": 10.4}, "agreement": "They agree on its sign, and span 0.37 eV (4% of ωB97M-V's).", "of_which_eV": {"spin–orbit": 0.0}}, "adiabatic_ionisation_energy": {"the_ion_is": "rearranged", "eV": {"ωB97M-V": 7.76, "PBE0-D3(BJ)": 7.96, "r²SCAN-D4": 8.06, "B2GP-PLYP-D3(BJ)": 7.85, "CCSD(T)": 7.86}, "agreement": "They agree on its sign, and span 0.30 eV (4% of ωB97M-V's).", "of_which_eV": {"zero-point": 0.02, "spin–orbit": 0.0}}, "the_ion's_relaxation_from_the_neutral's_structure_in_ωB97M-V_eV": -2.64, "the_orbital_that_is_emptied_in_ωB97M-V": {"percent_on": {"Si 3p": 41, "Nb 4d": 29, "H 1s": 9, "F 2p": 9, "Nb 5s": 5, "beyond the free atoms' filled and partly filled shells": 6}, "rms_radius_Å": 1.7, "without_that_electron_it_is_a": "doublet"}, "notes": ["Nb(SiH3)F4⁺ has 1 new Si–F contact at a bonding distance (1.75 Å).", "A spectrum is unlikely to show the adiabatic value, since that form is so unlike the neutral, and a barrier may lie between them.", "In the search's def2-SVP, the lowest form with the neutral's bonds is a doublet 1.4 eV higher, which may not be a minimum."]}, "attachment": {"vertical_electron_affinity": {"eV": {"ωB97M-V": 1.32, "PBE0-D3(BJ)": 1.25, "r²SCAN-D4": 1.0, "B2GP-PLYP-D3(BJ)": 1.19, "CCSD(T)": 1.26}, "agreement": "They agree on its sign, and span 0.32 eV (24% of ωB97M-V's).", "of_which_eV": {"spin–orbit": 0.0}}, "adiabatic_electron_affinity": {"eV": {"ωB97M-V": 2.18, "PBE0-D3(BJ)": 2.06, "r²SCAN-D4": 1.9, "B2GP-PLYP-D3(BJ)": 2.05, "CCSD(T)": 2.12}, "agreement": "They agree on its sign, and span 0.28 eV (13% of ωB97M-V's).", "of_which_eV": {"zero-point": 0.06, "spin–orbit": 0.0}}, "anion's_vertical_detachment_energy": {"eV": {"ωB97M-V": 2.81, "PBE0-D3(BJ)": 2.71, "r²SCAN-D4": 2.44, "B2GP-PLYP-D3(BJ)": 2.66, "CCSD(T)": 2.74}, "agreement": "They agree on its sign, and span 0.37 eV (13% of ωB97M-V's).", "of_which_eV": {"spin–orbit": 0.0}}, "the_ion's_relaxation_from_the_neutral's_structure_in_ωB97M-V_eV": -0.8, "the_extra_electron's_orbital_in_the_relaxed_anion_in_ωB97M-V": {"percent_on": {"Nb 4d": 74, "F 2p": 16, "beyond the free atoms' filled and partly filled shells": 7}, "rms_radius_Å": 1.4, "without_that_electron_it_is_a": "singlet"}}, "breaking": {"a_threshold_is": "The least energy that an electron has to bring, for two parts at rest in their lowest forms. An ion can appear later than that, since no barrier or rate of breaking is calculated, and attachment happens only at the molecule's resonances, which aren't calculated either. A negative threshold means that the step gives out energy. To break a bond into neutrals or an ion pair, an electron usually has to excite the molecule first, which can take several eV more than the energy given. Only the breaks that are listed were calculated, and another, such as one within a ligand or the loss of H2 or HX, may need less.", "breaks": [{"parts": [{"species": "NbF4", "name": "niobium tetrafluoride", "spins": {"NbF4": "doublet", "NbF4⁺": "singlet", "NbF4⁻": "singlet"}, "in_ωB97M-V_eV": {"adiabatic ionisation energy": 8.25, "adiabatic electron affinity": 1.66}}, {"species": "SiH3", "name": "silyl radical", "spins": {"SiH3": "doublet", "SiH3⁺": "singlet", "SiH3⁻": "singlet"}, "in_ωB97M-V_eV": {"adiabatic ionisation energy": 7.97, "adiabatic electron affinity": 1.45}}], "thresholds": [{"bond dissociation energy at 0 K": "Nb(SiH3)F4 → NbF4 + SiH3", "eV": {"ωB97M-V": 1.75, "PBE0-D3(BJ)": 1.73, "r²SCAN-D4": 1.79, "B2GP-PLYP-D3(BJ)": 1.84, "CCSD(T)": 1.82}, "agreement": "They agree on its sign, and span 0.11 eV (6% of ωB97M-V's).", "of_which_eV": {"zero-point": -0.11, "spin–orbit": 0.0}}, {"dissociative ionisation": "e⁻ + Nb(SiH3)F4 → NbF4⁺ + SiH3 + 2 e⁻", "eV": {"ωB97M-V": 10.01, "PBE0-D3(BJ)": 9.92, "r²SCAN-D4": 9.79, "B2GP-PLYP-D3(BJ)": 10.0, "CCSD(T)": 10.02}, "agreement": "They agree on its sign, and span 0.23 eV (2% of ωB97M-V's).", "of_which_eV": {"zero-point": -0.07, "spin–orbit": 0.0}, "dissociation_energy_of_Nb(SiH3)F4⁺_into_these_in_ωB97M-V_eV": 2.24}, {"dissociative ionisation": "e⁻ + Nb(SiH3)F4 → NbF4 + SiH3⁺ + 2 e⁻", "eV": {"ωB97M-V": 9.73, "PBE0-D3(BJ)": 9.95, "r²SCAN-D4": 10.13, "B2GP-PLYP-D3(BJ)": 9.85, "CCSD(T)": 9.91}, "agreement": "They agree on its sign, and span 0.40 eV (4% of ωB97M-V's).", "of_which_eV": {"zero-point": -0.09, "spin–orbit": 0.0}, "dissociation_energy_of_Nb(SiH3)F4⁺_into_these_in_ωB97M-V_eV": 1.97}, {"dissociative attachment": "e⁻ + Nb(SiH3)F4 → NbF4⁻ + SiH3", "eV": {"ωB97M-V": 0.09, "PBE0-D3(BJ)": 0.36, "r²SCAN-D4": 0.47, "B2GP-PLYP-D3(BJ)": 0.25, "CCSD(T)": 0.09}, "agreement": "They agree on its sign, and span 0.38 eV (422% of ωB97M-V's).", "of_which_eV": {"zero-point": -0.14, "spin–orbit": -0.01}, "dissociation_energy_of_Nb(SiH3)F4⁻_into_these_in_ωB97M-V_eV": 2.27}, {"dissociative attachment": "e⁻ + Nb(SiH3)F4 → NbF4 + SiH3⁻", "eV": {"ωB97M-V": 0.31, "PBE0-D3(BJ)": 0.41, "r²SCAN-D4": 0.52, "B2GP-PLYP-D3(BJ)": 0.59, "CCSD(T)": 0.44}, "agreement": "They agree on its sign, and span 0.28 eV (90% of ωB97M-V's).", "of_which_eV": {"zero-point": -0.16, "spin–orbit": 0.0}, "dissociation_energy_of_Nb(SiH3)F4⁻_into_these_in_ωB97M-V_eV": 2.48}, {"ion pair": "e⁻ + Nb(SiH3)F4 → NbF4⁻ + SiH3⁺ + e⁻", "eV": {"ωB97M-V": 8.07, "PBE0-D3(BJ)": 8.58, "r²SCAN-D4": 8.81, "B2GP-PLYP-D3(BJ)": 8.26, "CCSD(T)": 8.18}, "agreement": "They agree on its sign, and span 0.74 eV (9% of ωB97M-V's).", "of_which_eV": {"zero-point": -0.12, "spin–orbit": -0.01}}]}, {"parts": [{"species": "Nb(SiH3)F3", "name": "trifluoro(silyl)niobium", "spins": {"Nb(SiH3)F3": "doublet", "Nb(SiH3)F3⁺": "singlet", "Nb(SiH3)F3⁻": "triplet"}, "in_ωB97M-V_eV": {"adiabatic ionisation energy": 7.88, "adiabatic electron affinity": 1.79}}, {"species": "F", "name": "fluorine atom", "spins": {"F": "doublet", "F⁺": "triplet", "F⁻": "singlet"}, "in_ωB97M-V_eV": {"adiabatic ionisation energy": 17.43, "adiabatic electron affinity": 3.34}}], "thresholds": [{"bond dissociation energy at 0 K": "Nb(SiH3)F4 → Nb(SiH3)F3 + F", "eV": {"ωB97M-V": 5.18, "PBE0-D3(BJ)": 5.11, "r²SCAN-D4": 5.42, "B2GP-PLYP-D3(BJ)": 5.26, "CCSD(T)": 5.28}, "agreement": "They agree on its sign, and span 0.31 eV (6% of ωB97M-V's).", "of_which_eV": {"zero-point": -0.1, "spin–orbit": 0.0}}, {"dissociative ionisation": "e⁻ + Nb(SiH3)F4 → Nb(SiH3)F3⁺ + F + 2 e⁻", "eV": {"ωB97M-V": 13.07, "PBE0-D3(BJ)": 12.96, "r²SCAN-D4": 13.14, "B2GP-PLYP-D3(BJ)": 13.06, "CCSD(T)": 13.12}, "agreement": "They agree on its sign, and span 0.18 eV (1% of ωB97M-V's).", "of_which_eV": {"zero-point": -0.07, "spin–orbit": 0.0}, "dissociation_energy_of_Nb(SiH3)F4⁺_into_these_in_ωB97M-V_eV": 5.3}, {"dissociative ionisation": "e⁻ + Nb(SiH3)F4 → Nb(SiH3)F3 + F⁺ + 2 e⁻", "eV": {"ωB97M-V": 22.61, "PBE0-D3(BJ)": 22.54, "r²SCAN-D4": 22.94, "B2GP-PLYP-D3(BJ)": 22.63, "CCSD(T)": 22.6}, "agreement": "They agree on its sign, and span 0.40 eV (2% of ωB97M-V's).", "of_which_eV": {"zero-point": -0.1, "spin–orbit": 0.0}, "dissociation_energy_of_Nb(SiH3)F4⁺_into_these_in_ωB97M-V_eV": 14.85}, {"dissociative attachment": "e⁻ + Nb(SiH3)F4 → Nb(SiH3)F3⁻ + F", "eV": {"ωB97M-V": 3.39, "PBE0-D3(BJ)": 3.36, "r²SCAN-D4": 3.74, "B2GP-PLYP-D3(BJ)": 3.58, "CCSD(T)": 3.53}, "agreement": "They agree on its sign, and span 0.38 eV (11% of ωB97M-V's).", "of_which_eV": {"zero-point": -0.15, "spin–orbit": 0.0}, "dissociation_energy_of_Nb(SiH3)F4⁻_into_these_in_ωB97M-V_eV": 5.57}, {"dissociative attachment": "e⁻ + Nb(SiH3)F4 → Nb(SiH3)F3 + F⁻", "eV": {"ωB97M-V": 1.85, "PBE0-D3(BJ)": 1.89, "r²SCAN-D4": 2.13, "B2GP-PLYP-D3(BJ)": 1.9, "CCSD(T)": 1.93}, "agreement": "They agree on its sign, and span 0.28 eV (15% of ωB97M-V's).", "of_which_eV": {"zero-point": -0.1, "spin–orbit": 0.0}, "dissociation_energy_of_Nb(SiH3)F4⁻_into_these_in_ωB97M-V_eV": 4.03}, {"ion pair": "e⁻ + Nb(SiH3)F4 → Nb(SiH3)F3⁺ + F⁻ + e⁻", "eV": {"ωB97M-V": 9.73, "PBE0-D3(BJ)": 9.74, "r²SCAN-D4": 9.85, "B2GP-PLYP-D3(BJ)": 9.71, "CCSD(T)": 9.77}, "agreement": "They agree on its sign, and span 0.14 eV (1% of ωB97M-V's).", "of_which_eV": {"zero-point": -0.07, "spin–orbit": 0.0}}]}], "notes": ["In ωB97M-V the lowest dissociative ionisation here is e⁻ + Nb(SiH3)F4 → NbF4 + SiH3⁺ + 2 e⁻, at 9.73 eV. Another is lower in PBE0-D3(BJ) and r²SCAN-D4.", "In ωB97M-V the lowest dissociative attachment here is e⁻ + Nb(SiH3)F4 → NbF4⁻ + SiH3, at 0.09 eV. It's the lowest in the other methods too."]}, "structures": [{"species": "Nb(SiH3)F4", "spin": "singlet", "in_ωB97X-D3(BJ)": {"parts": [{"part": "Nb", "count": 1, "Hirshfeld_charge_e": 0.95}, {"part": "SiH3", "count": 1, "distances_Å": {"Nb–Si": 2.607}, "Hirshfeld_charge_e": -0.01}, {"part": "F", "count": 2, "distances_Å": {"Nb–F": 1.87}, "Hirshfeld_charge_e": -0.24}, {"part": "F", "count": 2, "distances_Å": {"Nb–F": 1.842}, "Hirshfeld_charge_e": -0.23}], "angles_degrees": {"F–Nb–F": [93, 94, 130, 163], "F–Nb–Si": [79, 84, 115, 116]}, "zero_point_energy_eV": 0.924, "atoms_Å": "Nb 0.000 0.000 0.000; Si -0.371 -0.167 -2.575; H -1.389 -1.176 -2.947; H -0.768 1.179 -3.053; H 0.953 -0.535 -3.137; F -1.189 -1.442 0.057; F 1.417 -0.992 0.634; F 1.099 1.387 -0.616; F -1.141 1.137 0.895"}}, {"species": "Nb(SiH3)F4⁺", "spin": "doublet", "⟨S²⟩_in_ωB97M-V": 0.75, "starts_relaxed": {"by the learned potential": 18, "by DFT": 3}, "in_ωB97X-D3(BJ)": {"parts": [{"part": "Nb", "count": 1, "Hirshfeld_charge_e": 1.19, "Hirshfeld_spin": 0.88}, {"part": "SiH3", "count": 1, "distances_Å": {"Nb–Si": 3.799}, "Hirshfeld_charge_e": 0.48, "Hirshfeld_spin": 0.01}, {"part": "F", "count": 3, "distances_Å": {"Nb–F": 1.821}, "Hirshfeld_charge_e": -0.18, "Hirshfeld_spin": 0.03}, {"part": "F", "count": 1, "distances_Å": {"Nb–F": 2.094}, "Hirshfeld_charge_e": -0.12, "Hirshfeld_spin": 0.03}], "angles_degrees": {"F–Nb–F": [88, 90, 108, 110, 126, 135], "F–Nb–Si": [8, 81, 91, 141]}, "zero_point_energy_eV": 0.948, "atoms_Å": "Nb 0.000 0.000 0.000; Si 1.101 -1.605 -3.262; H 0.662 -3.004 -3.262; H 0.299 -0.678 -4.068; H 2.550 -1.382 -3.282; F -1.585 -0.895 -0.050; F 0.693 -1.108 -1.636; F 0.406 1.520 -0.926; F 0.534 0.230 1.722"}}, {"species": "Nb(SiH3)F4⁻", "spin": "doublet", "⟨S²⟩_in_ωB97M-V": 0.75, "starts_relaxed": {"by the learned potential": 18, "by DFT": 2}, "in_ωB97X-D3(BJ)": {"parts": [{"part": "Nb", "count": 1, "Hirshfeld_charge_e": 0.67, "Hirshfeld_spin": 0.81}, {"part": "SiH3", "count": 1, "distances_Å": {"Nb–Si": 2.603}, "Hirshfeld_charge_e": -0.29, "Hirshfeld_spin": 0.04}, {"part": "F", "count": 2, "distances_Å": {"Nb–F": 1.983}, "Hirshfeld_charge_e": -0.39, "Hirshfeld_spin": 0.07}, {"part": "F", "count": 2, "distances_Å": {"Nb–F": 1.891}, "Hirshfeld_charge_e": -0.3, "Hirshfeld_spin": 0.0}], "angles_degrees": {"F–Nb–F": [89, 141, 175], "F–Nb–Si": [92, 93, 110]}, "zero_point_energy_eV": 0.863, "atoms_Å": "Nb 0.000 0.000 0.000; Si 2.443 0.309 -0.844; H 3.407 -0.358 0.095; H 2.949 1.717 -0.946; H 2.762 -0.291 -2.182; F 0.015 1.725 0.976; F -1.201 0.749 -1.253; F 0.013 -0.899 1.663; F -0.183 -1.755 -0.906"}}], "notes_on_the_results": {"doubts": ["The methods disagree on the spin of Nb(SiH3)F3⁺: the triplet is lower in ωB97M-V, by up to 0.11 eV. The relaxed Nb(SiH3)F3⁺ is taken as the singlet in every method."]}, "run_times": ["ωB97X-D3(BJ) relaxations of a neutral species, with its vibrations, and its single points in four functionals and with spin–orbit coupling, and its ions at that structure, its Hartree–Fock orbitals and its dipole in small fields, in PySCF (9 atoms): 699 s on 8 vCPUs (AMD EPYC).", "CCSD(T) in a quadruple-zeta basis, in PySCF, 6 runs (9 atoms): 368 to 1,888 s each on 32 vCPUs (AMD EPYC, Intel Xeon).", "search over the ions' shapes, conformers and spins, with the learned potential OrbMol-v2, 4 runs (4 to 9 atoms): 14 to 42 s each on 4 vCPUs (AMD EPYC, Intel Xeon).", "ωB97X-D3(BJ) relaxations of a cation, with its vibrations, and its single points in four functionals and with spin–orbit coupling, in PySCF (9 atoms): 691 s on 8 vCPUs (AMD EPYC).", "ωB97X-D3(BJ) relaxations of an anion, with its vibrations, and its single points in four functionals and with spin–orbit coupling, in PySCF (9 atoms): 1,167 s on 8 vCPUs (AMD EPYC).", "ωB97X-D3(BJ) relaxations of a neutral species, with its vibrations, and its single points in four functionals and with spin–orbit coupling, and its ions at that structure, its Hartree–Fock orbitals and its dipole in small fields, in PySCF, 4 runs (1 to 8 atoms): 14 to 1,405 s each on 4 vCPUs (AMD EPYC, Intel Xeon).", "CCSD(T) in a quadruple-zeta basis, in PySCF, 12 runs (5 to 8 atoms): 84 to 1,684 s each on 16 vCPUs (AMD EPYC, Intel Xeon).", "ωB97X-D3(BJ) relaxations of a cation, with its vibrations, and its single points in four functionals and with spin–orbit coupling, in PySCF, 4 runs (1 to 8 atoms): 10 to 1,502 s each on 4 vCPUs (AMD EPYC).", "ωB97X-D3(BJ) relaxations of an anion, with its vibrations, and its single points in four functionals and with spin–orbit coupling, in PySCF, 4 runs (1 to 8 atoms): 13 to 1,741 s each on 4 vCPUs (AMD EPYC).", "CCSD(T) in a quadruple-zeta basis, in PySCF, 6 runs (1 to 4 atoms): 7 to 25 s each on 4 vCPUs (AMD EPYC).", "search over shapes, conformers and spins, with the learned potential OrbMol-v2 (8 atoms): 18 s on 4 vCPUs (AMD EPYC)."]}